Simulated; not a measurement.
{"material": "amorphous Al₀.₈Pr₀.₂O₁.₅ on Si", "family": "amorphous insulators on silicon, germanium and other cubic channels", "design": {"channel": "Si", "host": "Al", "guest": "Pr", "share": 0.2, "nitrogen": 0}, "what": "one periodic stack of amorphous Al₀.₈Pr₀.₂O₁.₅ and Si(001), with two interfaces", "formula": "Al40Pr10O91Si88", "method": "A stack is periodic, with two abrupt interfaces on Si(001), and has no native oxide, interlayer, hydrogen or fixed charge. The insulator has just enough extra anions to take the electrons of the faces' cut bonds. The insulator was melted and quenched between the faces by the learned potential PET-MAD, with every mass set to 25 u, under restraints that keep the channel whole, its back bonds free of anions, the anions apart and the film unpolarised. Then r²SCAN relaxed it for up to about eight steps at one k-point, with the channel's inner planes held, and lined up the two sides by the potentials at their atoms. The insulator's edges are medians over 6 cells of the glass alone, which PET-MAD quenched and r²SCAN relaxed. They are from PBE0 with 1/ε∞ of exact exchange, in one snapshot of PET-MAD's zero-point and 300 K vibrations. The channel's edges are HSE06's at r²SCAN's lattice, with the valence edge raised as spin–orbit coupling raises r²SCAN's. The code is our DFT code, but for the channel's lattice and spin–orbit shift and the glass's ε∞, which are VASP's.", "check_against_measurements": {"summary": "This method failed its check, against internal photoemission from one group on 12 channels and photoemission from seven groups on silicon. Between channels, a change in the insulator's conduction edge over the channel's valence edge was 0.68 eV off (root mean square), where 0.5 was allowed and predicting no change gives 0.70. A change of insulator was 0.69 eV off for electrons, against 0.64, and 0.87 for holes, against 0.92. Without silica, both were about twice as far off as predicting no change. Against internal photoemission, the conduction edges of insulators other than silica lay 0.5 eV too low on silicon, on average, and 0.5 eV too high on germanium. Barriers for holes were 0.7 eV too high on average, and Al₂O₃'s and HfO₂'s on silicon 0.9 to 2.3 eV too high. Nine of the alloy channels weren't compared, SiGe among them. The channel's gap, which the barrier for electrons subtracts, is unchecked, as are the density, the permittivity and the bonds.", "properties": {}}, "known_limit": "Where our DFT code holds a lanthanide's 4f shell in the core, it uses pslibrary's PAW files with an added f projector. That projector was set by agreement with VASP, so a repeat in VASP isn't wholly independent.", "caveats": ["The potential feels no long-range field, and it sets where the ions near the interface end up, and so the interface's dipole. Melting eight pairs again in r²SCAN moved their mean barriers by up to 0.7 eV, and the standard errors leave that out.", "A stack has a gap if r²SCAN gives it over 0.3 eV at its one k-point. The others are averaged in, and the mean is unsound if they are the majority.", "The learned potential treated Pr as La. DFT has Pr with its 4f shell in the core, so the edges leave out any 4f levels.", "By our own rule, a cell is partly crystallised if its cations' strongest Bragg peak is over half a perfect crystal's. Glassy ones have 0.15 to 0.4 of it, and some lie between.", "The hybrid's gaps of these glasses can miss those of real films by about 2 eV either way. Silica's is 9.9 eV against a measured 8.9 (Afanas'ev and Stesmans, 2000)."], "why_null": "On silicon, melts by this potential put the conduction edges of Al₂O₃, AlN and ZrO₂ 0.9 to 1.7 eV below those from internal photoemission, so such melts' barriers are left null where the cations are mostly Al or mostly Zr.", "against_photoemission": "This very pair wasn't compared. In the check's Al₂O₃ on Si, the insulator's conduction edge over the channel's valence edge is 1.37 eV below the median of 4 series of measurements (whose values span 0.6 eV), and the barrier for holes is 1.87 eV above the median of 6 series of measurements (whose values span 1.0 eV). This design may miss by another amount.", "this_stack": {"electron_barrier_ev": null, "hole_barrier_ev": null, "r2scan_gap_at_one_k_point_ev": 1.108}, "mean_of_all_stacks": {"electron_barrier_ev": null, "hole_barrier_ev": null, "percent_with_a_gap": 100.0}, "partly_crystallised": false, "strongest_bragg_peak_of_the_cations": 0.177, "mean_atom_of_the_channel_faces": {"bonds_to_insulator_anions": 2.0, "bonds_to_insulator_cations": 0.062, "bonds_along_the_face": 0.0, "share_with_under_four_bonds": 0.0}, "largest_force_left_ev_angstrom": 0.118, "quench_ps": 13.8, "structure_from_learned_potential": {"lattice_angstrom": [[10.88, 0.0, 0.0], [0.0, 10.88, 0.0], [0.0, 0.0, 30.496]], "sites_fractional": [["Si", 0.9754, 0.9892, 0.4487], ["Si", 0.2789, 0.276, 0.4479], ["Si", 0.0158, 0.5331, 0.4454], ["Si", 0.2381, 0.7258, 0.4528], ["Si", 0.5133, 0.009, 0.4446], ["Si", 0.7031, 0.2329, 0.4487], ["Si", 0.4808, 0.4844, 0.4457], ["Si", 0.7791, 0.774, 0.4465], ["Si", 0.128, 0.3814, 0.4049], ["Si", 0.3786, 0.1304, 0.4021], ["Si", 0.1313, 0.8807, 0.4086], ["Si", 0.3725, 0.6265, 0.4029], ["Si", 0.6193, 0.3778, 0.4007], ["Si", 0.8669, 0.1327, 0.4051], ["Si", 0.6291, 0.8734, 0.4018], ["Si", 0.8811, 0.636, 0.3994], ["Si", 0.0008, 0.2531, 0.3599], ["Si", 0.2507, 0.0024, 0.3594], ["Si", 0.0091, 0.7589, 0.3573], ["Si", 0.2495, 0.5007, 0.3572], ["Si", 0.5001, 0.2509, 0.3556], ["Si", 0.7508, 0.0025, 0.3574], ["Si", 0.501, 0.7497, 0.358], ["Si", 0.7528, 0.5033, 0.358], ["Si", 0.125, 0.125, 0.3122], ["Si", 0.375, 0.375, 0.3122], ["Si", 0.125, 0.625, 0.3122], ["Si", 0.375, 0.875, 0.3122], ["Si", 0.625, 0.125, 0.3122], ["Si", 0.875, 0.375, 0.3122], ["Si", 0.625, 0.625, 0.3122], ["Si", 0.875, 0.875, 0.3122], ["Si", 0.0, 0.0, 0.2676], ["Si", 0.25, 0.25, 0.2676], ["Si", 0.0, 0.5, 0.2676], ["Si", 0.25, 0.75, 0.2676], ["Si", 0.5, 0.0, 0.2676], ["Si", 0.75, 0.25, 0.2676], ["Si", 0.5, 0.5, 0.2676], ["Si", 0.75, 0.75, 0.2676], ["Si", 0.125, 0.375, 0.223], ["Si", 0.375, 0.125, 0.223], ["Si", 0.125, 0.875, 0.223], ["Si", 0.375, 0.625, 0.223], ["Si", 0.625, 0.375, 0.223], ["Si", 0.875, 0.125, 0.223], ["Si", 0.625, 0.875, 0.223], ["Si", 0.875, 0.625, 0.223], ["Si", 0.0, 0.25, 0.1784], ["Si", 0.25, 0.0, 0.1784], ["Si", 0.0, 0.75, 0.1784], ["Si", 0.25, 0.5, 0.1784], ["Si", 0.5, 0.25, 0.1784], ["Si", 0.75, 0.0, 0.1784], ["Si", 0.5, 0.75, 0.1784], ["Si", 0.75, 0.5, 0.1784], ["Si", 0.125, 0.125, 0.1338], ["Si", 0.375, 0.375, 0.1338], ["Si", 0.125, 0.625, 0.1338], ["Si", 0.375, 0.875, 0.1338], ["Si", 0.625, 0.125, 0.1338], ["Si", 0.875, 0.375, 0.1338], ["Si", 0.625, 0.625, 0.1338], ["Si", 0.875, 0.875, 0.1338], ["Si", 0.9983, 0.0015, 0.0884], ["Si", 0.2466, 0.2518, 0.087], ["Si", 0.9926, 0.505, 0.0896], ["Si", 0.2573, 0.743, 0.0909], ["Si", 0.495, 0.0057, 0.0902], ["Si", 0.7531, 0.2432, 0.0885], ["Si", 0.5014, 0.4963, 0.0874], ["Si", 0.7493, 0.7481, 0.0882], ["Si", 0.1129, 0.3804, 0.0453], ["Si", 0.3712, 0.1238, 0.042], ["Si", 0.127, 0.8667, 0.0506], ["Si", 0.3753, 0.6198, 0.0422], ["Si", 0.6204, 0.3584, 0.0441], ["Si", 0.8738, 0.1196, 0.0396], ["Si", 0.6198, 0.8777, 0.048], ["Si", 0.8688, 0.6229, 0.0407], ["Si", 0.976, 0.2749, 0.998], ["Si", 0.2602, 0.9703, 0.004], ["Si", 0.0255, 0.7337, 0.0031], ["Si", 0.2208, 0.5179, 0.0006], ["Si", 0.5211, 0.2136, 0.9952], ["Si", 0.7272, 0.0007, 0.9981], ["Si", 0.4779, 0.7779, 0.0032], ["Si", 0.7531, 0.4716, 0.0007], ["Al", 0.0023, 0.4404, 0.5362], ["O", 0.3364, 0.6395, 0.6572], ["O", 0.3026, 0.7673, 0.8077], ["O", 0.3221, 0.3867, 0.6842], ["O", 0.4443, 0.7, 0.7354], ["O", 0.626, 0.1057, 0.9844], ["O", 0.7394, 0.2881, 0.8888], ["O", 0.1959, 0.0015, 0.9574], ["Al", 0.3832, 0.0763, 0.6875], ["O", 0.997, 0.4731, 0.793], ["Al", 0.179, 0.8435, 0.7827], ["Pr", 0.2656, 0.8258, 0.8909], ["O", 0.4798, 0.1921, 0.6599], ["Pr", 0.549, 0.1987, 0.8796], ["O", 0.7987, 0.3712, 0.6388], ["Al", 0.4821, 0.3516, 0.6743], ["O", 0.5232, 0.6006, 0.8039], ["O", 0.0225, 0.7249, 0.6531], ["O", 0.5689, 0.9803, 0.6005], ["O", 0.9318, 0.9702, 0.8027], ["O", 0.9089, 0.6097, 0.7258], ["O", 0.291, 0.5031, 0.792], ["Pr", 0.0473, 0.0582, 0.73], ["Al", 0.3714, 0.6443, 0.7829], ["O", 0.1874, 0.1097, 0.8786], ["Al", 0.795, 0.4092, 0.9193], ["O", 0.0776, 0.2195, 0.6652], ["Pr", 0.2245, 0.8453, 0.6399], ["O", 0.1657, 0.3849, 0.87], ["O", 0.3929, 0.5625, 0.5676], ["Al", 0.9058, 0.8964, 0.9231], ["O", 0.2244, 0.21, 0.4908], ["Al", 0.0466, 0.1184, 0.621], ["O", 0.3034, 0.6236, 0.898], ["O", 0.8966, 0.2037, 0.74], ["O", 0.3883, 0.3741, 0.4665], ["O", 0.6728, 0.538, 0.5662], ["O", 0.7368, 0.7056, 0.49], ["O", 0.0439, 0.1827, 0.8204], ["O", 0.7199, 0.2871, 0.4981], ["Al", 0.7724, 0.6927, 0.701], ["O", 0.4794, 0.2567, 0.9477], ["O", 0.5377, 0.732, 0.6331], ["O", 0.1249, 0.6294, 0.986], ["O", 0.6812, 0.6098, 0.7426], ["O", 0.1667, 0.601, 0.7266], ["O", 0.1489, 0.8527, 0.7206], ["O", 0.4278, 0.0466, 0.8284], ["Al", 0.6104, 0.4796, 0.7701], ["O", 0.6184, 0.1087, 0.4631], ["Al", 0.4112, 0.8456, 0.5284], ["Al", 0.8245, 0.6633, 0.8718], ["O", 0.6866, 0.4938, 0.9528], ["O", 0.8753, 0.837, 0.7032], ["O", 0.4681, 0.1164, 0.7438], ["Al", 0.2674, 0.4643, 0.9022], ["O", 0.3207, 0.9216, 0.5673], ["O", 0.2981, 0.2469, 0.809], ["Al", 0.6219, 0.8549, 0.915], ["O", 0.4169, 0.1819, 0.5719], ["Pr", 0.7262, 0.0072, 0.7364], ["Al", 0.3357, 0.1002, 0.7825], ["Al", 0.6292, 0.835, 0.5989], ["O", 0.2601, 0.1421, 0.7212], ["O", 0.4752, 0.8178, 0.8789], ["Pr", 0.5199, 0.3745, 0.5498], ["Al", 0.2058, 0.2754, 0.695], ["Al", 0.9532, 0.814, 0.821], ["O", 0.9346, 0.525, 0.5827], ["O", 0.3008, 0.7282, 0.5045], ["O", 0.0261, 0.9697, 0.644], ["O", 0.6402, 0.808, 0.7097], ["O", 0.0083, 0.0554, 0.4959], ["Al", 0.0513, 0.6015, 0.6143], ["Al", 0.4898, 0.7814, 0.6868], ["Pr", 0.8082, 0.1254, 0.5358], ["Al", 0.3731, 0.3868, 0.8198], ["O", 0.1625, 0.6872, 0.5853], ["O", 0.5226, 0.3531, 0.8017], ["Al", 0.037, 0.7231, 0.7191], ["O", 0.7892, 0.8501, 0.6077], ["O", 0.2784, 0.0648, 0.6396], ["Al", 0.8685, 0.5644, 0.7805], ["Al", 0.0573, 0.0278, 0.8404], ["O", 0.5695, 0.3677, 0.7238], ["Al", 0.1722, 0.2434, 0.8463], ["O", 0.8652, 0.3732, 0.9762], ["O", 0.5403, 0.5384, 0.4911], ["O", 0.939, 0.4917, 0.4872], ["O", 0.7778, 0.6198, 0.6511], ["O", 0.0445, 0.7449, 0.7795], ["Pr", 0.8536, 0.2689, 0.8153], ["Al", 0.5299, 0.9272, 0.8386], ["Pr", 0.5207, 0.5972, 0.896], ["O", 0.8942, 0.1481, 0.604], ["Al", 0.7833, 0.5149, 0.609], ["O", 0.9141, 0.7944, 0.8795], ["O", 0.6061, 0.8651, 0.7941], ["O", 0.8622, 0.5171, 0.8868], ["O", 0.5536, 0.7729, 0.5476], ["Al", 0.9108, 0.8507, 0.645], ["O", 0.3635, 0.8681, 0.9871], ["O", 0.5171, 0.4481, 0.6311], ["O", 0.7585, 0.9235, 0.9511], ["O", 0.1091, 0.8703, 0.8436], ["O", 0.622, 0.9918, 0.8825], ["O", 0.8354, 0.6891, 0.8145], ["Al", 0.7695, 0.2135, 0.6327], ["Al", 0.4542, 0.5946, 0.6195], ["Al", 0.0951, 0.1766, 0.5203], ["O", 0.7602, 0.4416, 0.7872], ["O", 0.1054, 0.4877, 0.6502], ["O", 0.6594, 0.2182, 0.5888], ["O", 0.4073, 0.9162, 0.686], ["O", 0.6898, 0.7217, 0.8922], ["O", 0.9882, 0.8205, 0.963], ["O", 0.7238, 0.1228, 0.6763], ["Al", 0.2982, 0.0768, 0.5822], ["O", 0.1282, 0.3562, 0.7352], ["Al", 0.562, 0.2384, 0.7615], ["O", 0.1988, 0.0085, 0.7873], ["Al", 0.5899, 0.7317, 0.7636], ["Pr", 0.931, 0.3836, 0.6996], ["Al", 0.1391, 0.4871, 0.7681], ["Al", 0.2469, 0.6042, 0.5462], ["Al", 0.1026, 0.0997, 0.9272], ["O", 0.4084, 0.4103, 0.8755], ["O", 0.9794, 0.0247, 0.9001], ["O", 0.2681, 0.4438, 0.9586], ["Al", 0.6301, 0.6412, 0.5237], ["O", 0.0481, 0.2231, 0.9563], ["O", 0.1423, 0.1219, 0.5724], ["O", 0.1229, 0.6327, 0.4609], ["O", 0.6777, 0.1633, 0.7899], ["Al", 0.2357, 0.5308, 0.6796], ["O", 0.158, 0.4757, 0.5376], ["O", 0.5501, 0.7565, 0.9573], ["O", 0.446, 0.9395, 0.4844], ["O", 0.9775, 0.2789, 0.5328], ["Al", 0.5342, 0.1298, 0.6083], ["O", 0.8699, 0.8879, 0.4638]]}, "structure_after_r2scan": {"lattice_angstrom": [[10.88, 0.0, 0.0], [0.0, 10.88, 0.0], [0.0, 0.0, 30.496]], "sites_fractional": [["Si", 0.9745, 0.9912, 0.4474], ["Si", 0.2801, 0.2766, 0.4466], ["Si", 0.017, 0.5335, 0.444], ["Si", 0.2382, 0.7264, 0.4514], ["Si", 0.515, 0.0093, 0.4433], ["Si", 0.7009, 0.2351, 0.4473], ["Si", 0.4817, 0.4844, 0.4451], ["Si", 0.7793, 0.775, 0.4445], ["Si", 0.1292, 0.3821, 0.4045], ["Si", 0.3788, 0.1303, 0.4017], ["Si", 0.1323, 0.8832, 0.4085], ["Si", 0.3736, 0.6274, 0.4025], ["Si", 0.6192, 0.3796, 0.3995], ["Si", 0.8669, 0.1356, 0.4047], ["Si", 0.6293, 0.8739, 0.4008], ["Si", 0.881, 0.6355, 0.3986], ["Si", 0.0018, 0.2538, 0.3593], ["Si", 0.2513, 0.0027, 0.3587], ["Si", 0.0098, 0.7594, 0.3571], ["Si", 0.2504, 0.5012, 0.3568], ["Si", 0.5, 0.2509, 0.3551], ["Si", 0.7515, 0.0036, 0.357], ["Si", 0.5016, 0.75, 0.3573], ["Si", 0.7533, 0.5037, 0.3571], ["Si", 0.125, 0.125, 0.3122], ["Si", 0.375, 0.375, 0.3122], ["Si", 0.125, 0.625, 0.3122], ["Si", 0.375, 0.875, 0.3122], ["Si", 0.625, 0.125, 0.3122], ["Si", 0.875, 0.375, 0.3122], ["Si", 0.625, 0.625, 0.3122], ["Si", 0.875, 0.875, 0.3122], ["Si", 0.0, 0.0, 0.2676], ["Si", 0.25, 0.25, 0.2676], ["Si", 0.0, 0.5, 0.2676], ["Si", 0.25, 0.75, 0.2676], ["Si", 0.5, 0.0, 0.2676], ["Si", 0.75, 0.25, 0.2676], ["Si", 0.5, 0.5, 0.2676], ["Si", 0.75, 0.75, 0.2676], ["Si", 0.125, 0.375, 0.223], ["Si", 0.375, 0.125, 0.223], ["Si", 0.125, 0.875, 0.223], ["Si", 0.375, 0.625, 0.223], ["Si", 0.625, 0.375, 0.223], ["Si", 0.875, 0.125, 0.223], ["Si", 0.625, 0.875, 0.223], ["Si", 0.875, 0.625, 0.223], ["Si", 0.0, 0.25, 0.1784], ["Si", 0.25, 0.0, 0.1784], ["Si", 0.0, 0.75, 0.1784], ["Si", 0.25, 0.5, 0.1784], ["Si", 0.5, 0.25, 0.1784], ["Si", 0.75, 0.0, 0.1784], ["Si", 0.5, 0.75, 0.1784], ["Si", 0.75, 0.5, 0.1784], ["Si", 0.125, 0.125, 0.1338], ["Si", 0.375, 0.375, 0.1338], ["Si", 0.125, 0.625, 0.1338], ["Si", 0.375, 0.875, 0.1338], ["Si", 0.625, 0.125, 0.1338], ["Si", 0.875, 0.375, 0.1338], ["Si", 0.625, 0.625, 0.1338], ["Si", 0.875, 0.875, 0.1338], ["Si", 0.0004, 0.9999, 0.0884], ["Si", 0.2482, 0.2499, 0.0869], ["Si", 0.9939, 0.503, 0.0892], ["Si", 0.2585, 0.7421, 0.0908], ["Si", 0.4961, 0.0042, 0.0897], ["Si", 0.7529, 0.2433, 0.088], ["Si", 0.5025, 0.4949, 0.0871], ["Si", 0.7509, 0.7464, 0.0882], ["Si", 0.1156, 0.3785, 0.0448], ["Si", 0.3715, 0.1214, 0.0408], ["Si", 0.1281, 0.8645, 0.05], ["Si", 0.3765, 0.6179, 0.0416], ["Si", 0.6196, 0.357, 0.0425], ["Si", 0.8757, 0.1182, 0.0395], ["Si", 0.6209, 0.8746, 0.0478], ["Si", 0.8695, 0.6208, 0.04], ["Si", 0.9785, 0.2733, 0.9978], ["Si", 0.2624, 0.9651, 0.003], ["Si", 0.0278, 0.7298, 0.003], ["Si", 0.2224, 0.5158, 0.9996], ["Si", 0.5224, 0.2101, 0.9938], ["Si", 0.7284, 0.9993, 0.9988], ["Si", 0.48, 0.7752, 0.0024], ["Si", 0.7543, 0.469, 0.9991], ["Al", 0.0063, 0.444, 0.535], ["O", 0.3388, 0.6453, 0.6557], ["O", 0.3024, 0.7617, 0.8077], ["O", 0.3284, 0.3942, 0.6811], ["O", 0.4487, 0.7045, 0.7352], ["O", 0.6286, 0.1032, 0.9835], ["O", 0.7521, 0.288, 0.8854], ["O", 0.1974, 0.9958, 0.9563], ["Al", 0.3889, 0.0786, 0.6853], ["O", 0.0061, 0.4701, 0.7924], ["Al", 0.1853, 0.8447, 0.7802], ["Pr", 0.2719, 0.8227, 0.8866], ["O", 0.4836, 0.1953, 0.6574], ["Pr", 0.5613, 0.1988, 0.8781], ["O", 0.8063, 0.3687, 0.6363], ["Al", 0.4877, 0.3544, 0.6722], ["O", 0.5296, 0.6017, 0.8035], ["O", 0.0279, 0.7267, 0.6523], ["O", 0.5711, 0.9807, 0.5995], ["O", 0.9266, 0.9717, 0.8035], ["O", 0.9142, 0.6065, 0.725], ["O", 0.3001, 0.4994, 0.7897], ["Pr", 0.0705, 0.0683, 0.7294], ["Al", 0.3773, 0.6429, 0.7821], ["O", 0.1878, 0.1062, 0.8787], ["Al", 0.803, 0.4077, 0.9176], ["O", 0.0809, 0.2223, 0.6628], ["Pr", 0.2274, 0.8481, 0.6394], ["O", 0.1825, 0.3797, 0.8671], ["O", 0.3969, 0.5653, 0.5665], ["Al", 0.9079, 0.8934, 0.9235], ["O", 0.2235, 0.2086, 0.4888], ["Al", 0.0479, 0.1186, 0.6195], ["O", 0.3111, 0.6208, 0.8969], ["O", 0.9067, 0.2026, 0.7393], ["O", 0.3896, 0.3735, 0.4654], ["O", 0.6798, 0.5374, 0.5645], ["O", 0.7352, 0.7079, 0.488], ["O", 0.0532, 0.1767, 0.8181], ["O", 0.7101, 0.2928, 0.4968], ["Al", 0.776, 0.6912, 0.7001], ["O", 0.4825, 0.2498, 0.9455], ["O", 0.5435, 0.7328, 0.633], ["O", 0.1266, 0.6267, 0.9844], ["O", 0.6831, 0.6116, 0.7412], ["O", 0.171, 0.6032, 0.7259], ["O", 0.1495, 0.8547, 0.7186], ["O", 0.4446, 0.0494, 0.8292], ["Al", 0.6169, 0.4804, 0.7689], ["O", 0.6213, 0.1081, 0.4611], ["Al", 0.4144, 0.8456, 0.5275], ["Al", 0.833, 0.6639, 0.8716], ["O", 0.6907, 0.4909, 0.9503], ["O", 0.8811, 0.8331, 0.7031], ["O", 0.4783, 0.1155, 0.7423], ["Al", 0.2784, 0.4606, 0.9013], ["O", 0.3218, 0.9207, 0.5656], ["O", 0.3089, 0.2418, 0.8081], ["Al", 0.6277, 0.853, 0.9158], ["O", 0.4198, 0.1821, 0.569], ["Pr", 0.7418, 0.007, 0.7377], ["Al", 0.3556, 0.0971, 0.7828], ["Al", 0.6333, 0.8365, 0.5986], ["O", 0.2695, 0.1526, 0.7166], ["O", 0.4827, 0.8178, 0.8774], ["Pr", 0.5238, 0.3773, 0.5496], ["Al", 0.2119, 0.2829, 0.6905], ["Al", 0.9576, 0.8151, 0.8196], ["O", 0.9396, 0.5275, 0.5814], ["O", 0.3029, 0.7289, 0.5025], ["O", 0.0311, 0.9712, 0.6434], ["O", 0.6459, 0.8119, 0.7093], ["O", 0.0049, 0.0584, 0.4948], ["Al", 0.0551, 0.6038, 0.6135], ["Al", 0.4952, 0.7857, 0.6864], ["Pr", 0.8124, 0.1382, 0.5339], ["Al", 0.3804, 0.384, 0.8191], ["O", 0.1665, 0.6887, 0.5843], ["O", 0.5302, 0.3526, 0.7997], ["Al", 0.0381, 0.726, 0.7179], ["O", 0.7925, 0.8485, 0.6083], ["O", 0.2839, 0.0646, 0.6372], ["Al", 0.8796, 0.5634, 0.7802], ["Al", 0.0454, 0.0288, 0.8437], ["O", 0.5758, 0.37, 0.7216], ["Al", 0.1822, 0.236, 0.8447], ["O", 0.8678, 0.3714, 0.9754], ["O", 0.5425, 0.5372, 0.4904], ["O", 0.9404, 0.4922, 0.486], ["O", 0.7835, 0.6146, 0.6509], ["O", 0.0477, 0.7478, 0.778], ["Pr", 0.8629, 0.2704, 0.8121], ["Al", 0.5442, 0.9279, 0.8389], ["Pr", 0.5273, 0.5985, 0.8941], ["O", 0.8954, 0.1451, 0.6025], ["Al", 0.7884, 0.5137, 0.6079], ["O", 0.9241, 0.7949, 0.8788], ["O", 0.6171, 0.8663, 0.7937], ["O", 0.8707, 0.5175, 0.8862], ["O", 0.5567, 0.7728, 0.547], ["Al", 0.9155, 0.8526, 0.6449], ["O", 0.3674, 0.8662, 0.9854], ["O", 0.5225, 0.4506, 0.6286], ["O", 0.7617, 0.9206, 0.9521], ["O", 0.1136, 0.8799, 0.8399], ["O", 0.6324, 0.9907, 0.8834], ["O", 0.8428, 0.6875, 0.8142], ["Al", 0.7719, 0.2111, 0.6321], ["Al", 0.4574, 0.5977, 0.6187], ["Al", 0.0958, 0.1769, 0.5193], ["O", 0.7687, 0.4423, 0.7844], ["O", 0.1088, 0.4894, 0.6494], ["O", 0.6618, 0.2197, 0.5877], ["O", 0.409, 0.9175, 0.6843], ["O", 0.6988, 0.7235, 0.8919], ["O", 0.9889, 0.8167, 0.963], ["O", 0.7292, 0.1249, 0.6769], ["Al", 0.3006, 0.0766, 0.58], ["O", 0.1341, 0.3581, 0.732], ["Al", 0.5721, 0.2391, 0.7589], ["O", 0.2261, 0.0033, 0.7808], ["Al", 0.5955, 0.7345, 0.7628], ["Pr", 0.9358, 0.385, 0.6975], ["Al", 0.1471, 0.4854, 0.7664], ["Al", 0.2506, 0.6059, 0.5454], ["Al", 0.106, 0.0982, 0.9277], ["O", 0.4219, 0.4093, 0.8745], ["O", 0.9783, 0.0253, 0.901], ["O", 0.2713, 0.442, 0.9577], ["Al", 0.6329, 0.6409, 0.5229], ["O", 0.0502, 0.2231, 0.9555], ["O", 0.1436, 0.1214, 0.571], ["O", 0.122, 0.6351, 0.4594], ["O", 0.6871, 0.1658, 0.7886], ["Al", 0.2394, 0.536, 0.6785], ["O", 0.1621, 0.4781, 0.535], ["O", 0.5523, 0.752, 0.9563], ["O", 0.4505, 0.9391, 0.4834], ["O", 0.9802, 0.2823, 0.5315], ["Al", 0.536, 0.1305, 0.606], ["O", 0.8714, 0.8874, 0.4612]]}, "definitions": "The barrier for holes is the channel's valence edge less the insulator's, and that for electrons is the insulator's conduction edge less the channel's. By our own rule, the glass's valence edge passes over one filled level for every 20 anions, which in oxides usually puts it 0.2 to 0.7 eV under the highest, and with nitrogen can put it further. Its conduction edge passes over up to as many empty levels that are spread over fewer than ten atoms.", "run_times": ["r²SCAN and HSE06 on the channel's crystal in our DFT code (8 atoms): 26 s on 16 vCPUs (Intel Xeon).", "melt, quench and vibrations of the glass with PET-MAD, 6 runs (115 atoms): 1,001 to 2,831 s each on 4 vCPUs (AMD EPYC, Intel Xeon).", "r²SCAN relaxation of the glass in our DFT code, 6 runs (115 atoms): 110 to 371 s each on 16 vCPUs (AMD EPYC, Intel Xeon).", "levels of the glass in our DFT code, once with HSE06 and twice with dielectric-dependent PBE0, 6 runs (115 atoms): 184 to 453 s each on 16 vCPUs (AMD EPYC, Intel Xeon).", "melt and quench of the insulator on the channel with PET-MAD, 10 runs (229 atoms): 848 to 2,642 s each on 16 vCPUs (AMD EPYC).", "r²SCAN relaxation of the stack in our DFT code, 10 runs (229 atoms): 116 to 246 s each on 16 vCPUs (AMD EPYC, Intel Xeon)."]}